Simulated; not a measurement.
{"fragment": "MoO2", "formula": "MoO2", "covered_by": "O*, 15 in the cell, or 12.1 a nm²", "face": "tetragonal MoSi₂(112)", "about": "Part of a network of reactions for the thermal atomic layer deposition of MoSi2 on itself. The slab was cut from the crystal at rev-vdW-DF2's lattice (a = 3.215, c = 7.867 Å), and is 8.3 Å thick, with its lowest 57% of atoms held and Si outermost. In rev-vdW-DF2 it had the lowest surface energy of 19 endings of 9 low-index faces that aren't polar, each in its smallest cell, at chemical potentials midway between those of the film's equilibria with its two neighbouring solids. In rev-vdW-DF2's tests of this slab with Cl, CO and an adatom, a finer k-mesh than the energies' moved an energy of adsorption by up to 0.02 eV (1.8%), a wider cell (where the site was the same) by 0.03 eV (2.3%), and more held layers by 0.09 eV (7.4%), where the percentages are of those energies' mean size. Its outer atoms shift off their symmetric places, in patterns that lie within 0.02 eV a cell of one another. The film is taken to be this form of the crystal, though it may grow in another, or be amorphous.", "method": "Plane-wave PAW DFT in our DFT code. rev-vdW-DF2 made the structures and vibrations, from starts that learned potentials proposed, and r²SCAN+rVV10, optB88-vdW and RPBE are single points on those structures. optB88-vdW is close kin to rev-vdW-DF2, so their agreement shows little. RPBE has no dispersion, so it binds large fragments too weakly, to the slab and to each other. A star marks what is adsorbed. Energies are electronic, with no zero-point energy unless they say so. PET-MAD ran with D3 dispersion. The slab is Mo24Si60, with its lowest 48 atoms held, in a cell of 1.24 nm² by 22.5 Å, with a dipole correction. Its k-mesh is 2×2 shifted for structures and 3×3 for energies, which are extrapolated from a Gaussian smearing of 0.2 eV. Each energy had a search for lower electronic states. rev-vdW-DF2's also tested for a magnet, and the other methods have spin only where it found one. In a bond or a structure the slab's atoms are marked (s) and the layer's (l), and z is from the slab's highest atom under the layer alone. Atoms count as bonded within 1.22 times the sum of their covalent radii plus 0.1 Å, and hollows of different stacking aren't told apart. Wavenumbers are with the slab held still, so by the reduced mass the stretch of a bond to one of its atoms is too low, by up to about half where that atom is much the lighter. The layer is held still too, so the stretch of a heavy atom's bond to one of its light atoms can be several times too low. The layer's copies are spectators, and whatever the equation names is added to them. Every structure has that same count, which stay whole on the slab but are arranged anew, and its energy is taken against the layer alone, as its own search arranged it, which needn't be the lowest way. What is added can squeeze the spectators into the rest of a small cell, which can cost more than on a wide face at this coverage. Only a metal atom that is added, bare or in a complex, may bond to spectators, and not if one of its ligands is their like. Any other bond to one counts as another species, and so as another step. Whether such a layer would form, or last at a process's temperature, isn't tested here.", "the_layer_alone_in_rev-vdW-DF2": {"copies_by_their_bonds": {"O to 2 Si": 9, "O to 1 Mo and 2 Si": 6}, "it_rebuilds_the_face": "It moves atoms of the slab by up to about 1.5 Å."}, "known_errors": ["Against 9 binding energies of H, O and small molecules on Ru, Rh and Ir, derived from measurements, the mean absolute error was 0.33 eV (29% of the mean size) in rev-vdW-DF2, 0.49 (43%) in r²SCAN+rVV10, 0.33 (29%) in optB88-vdW and 0.29 (25%) in RPBE. In rev-vdW-DF2, all of them were too strong. RPBE's error is mostly that of NH₃ and two alkanes, which it binds too weakly or not at all. In rev-vdW-DF2, 7 differences between them of over 0.2 eV (0.61 on average) were 25% off, and 100% had the right sign. So rev-vdW-DF2 missed our pass mark (0.2 eV and 25%, with differences under 50% off and 85% right in sign). Trends between faces are barely tested. No measured case had a halogen, a precursor or a large ligand, or was on Mo or a compound.", "In all 26 whole reactions that were checked against tabulated enthalpies (of metal halides, carbonyls and RuO₄), all four methods put the way from the gaseous precursor to the film too far uphill, by a mean 1.6 to 1.9 eV a molecule (47% to 57% of the mean size). Their spread doesn't show this error, and how it's shared among the steps is unknown.", "That check is of clean faces. Among spectators only two values were checked, water's binding among O on Ru and CO's barrier to burning among O on Rh (with 0.44 of a layer, against the measured 0.5), and the mean absolute error was 0.18 eV (20% of the mean size) in rev-vdW-DF2, 0.33 (37%) in r²SCAN+rVV10, 0.18 (21%) in optB88-vdW and 0.27 (30%) in RPBE. These are too few for a pass.", "A lower arrangement may exist. A fragment that is no step's reactant has seldom had such a start.", "Of 161 random states and tops on covered faces, a search twice as long from another seed found one lower by over 0.1 eV for 29 (18%), by 1.12 eV at most, and only a higher one for 25. It found one for 1 of the 2 that had none.", "In 14 random cases with no spin in the narrower cells, VASP's r²SCAN+rVV10 gave the saddles' heights over their two ends within 0.008 eV of this program's on average (1.0% of their mean size), and 0.04 eV at worst."], "search": "The learned potential PET-MAD relaxed 56 starts, and then 48 changes to the lowest. Some were set aside, as it bonded to a spectator (17 starts); one of the slab's atoms left its site (3 starts). Another learned potential relaxed the lowest again. DFT relaxed 2 of the proposed structures.", "reaction": "MoO2(g) → MoO2*", "its_energy_eV": {"covered": {"rev-vdW-DF2": -4.42, "r²SCAN+rVV10": -5.09, "optB88-vdW": -4.32, "RPBE": -3.21, "range": "1.88 eV, 44% of their mean size (0.77 eV without RPBE)", "signs": "agree"}, "clean": {"rev-vdW-DF2": -6.07, "r²SCAN+rVV10": -6.49, "optB88-vdW": -5.97, "RPBE": -5.01}}, "rise_from_the_clean_face_eV": {"rev-vdW-DF2": 1.65, "r²SCAN+rVV10": 1.4, "optB88-vdW": 1.66, "RPBE": 1.8, "range": "0.40 eV, 25% of their mean size (0.26 eV without RPBE)", "signs": "agree"}, "in_rev-vdW-DF2": {"bonded": "Mo to 2 Mo and 5 Si; O to 1 Si (×2)", "bonded_on_the_clean_face": "Mo to 2 Mo and 5 Si; O to 1 Si (×2)", "bonds_to_the_slab_Å": {"Mo1–Si(s)": [2.41, 2.59, 2.68, 2.69, 3.01], "Mo1–Mo(s)": [3.41, 3.42], "O2–Si(s)": [1.69], "O3–Si(s)": [1.71]}, "own_bonds_Å": {"Mo1–O2": 1.87, "Mo1–O3": 1.9}, "bader_charge_e": -1.44, "bader_charges_e": {"Mo1": 1.09, "O2": -1.27, "O3": -1.26}, "work_function_eV": {"the_layer_alone": 5.82, "with_it": 5.87}, "to_the_nearest_spectators_Å": ["O2–O(l) 2.67", "O3–O(l) 2.70", "O2–O(l) 2.71"], "structure_Å": "Mo1 0.00 0.00 0.21; O2 -1.42 0.89 1.04; O3 0.97 -1.44 0.98; Si(s) 0.30 0.32 -2.45; Mo(s) -0.59 2.65 -1.84; Mo(s) 2.62 -0.58 -1.90; Si(s) 2.10 1.38 -0.42; Si(s) -1.28 -1.28 -1.38; Si(s) -2.23 2.02 0.08; Si(s) 1.35 -2.21 -0.50; O(l) -2.24 3.43 0.96; O(l) 0.99 -3.84 -0.25; O(l) -3.82 1.40 -0.11"}, "doubts": ["Some of these results are doubtful; see the notes after them."], "notes_on_the_results": {"doubts": ["MoO2*, with the layer, moves an atom of the slab by about 1.83 Å, so it doesn't simply lie on the face as that was cut."]}, "run_times": ["a search for a fragment's layers with the learned potential PET-MAD (105 atoms): 2,355 s on 16 vCPUs (AMD EPYC).", "anneals by molecular dynamics, and relaxations with a learned potential, and not DFT (99 atoms): 109 s on one shared H100.", "relaxations with a learned potential, and not DFT, 2 runs (99 to 102 atoms): 1 s each on one shared H100.", "rev-vdW-DF2 relaxation of a slab in our DFT code, 7 runs (99 to 102 atoms): 56 to 350 s each on 16 vCPUs (AMD EPYC, Intel Xeon).", "rev-vdW-DF2 single point on a slab in our DFT code, with a search for lower electronic states, 4 runs (99 to 102 atoms): 75 to 1,100 s each on 16 vCPUs (AMD EPYC, Intel Xeon).", "a search for a fragment's poses with the learned potential PET-MAD (87 atoms): 729 s on 16 vCPUs (AMD EPYC).", "a search for a fragment's poses among spectators with the learned potential PET-MAD (102 atoms): 560 s on 16 vCPUs (Intel Xeon).", "r²SCAN+rVV10 single point on a slab in our DFT code, with a search for lower electronic states, 2 runs (99 to 102 atoms): 102 to 159 s each on 16 vCPUs (AMD EPYC).", "optB88-vdW single point on a slab in our DFT code, with a search for lower electronic states, 2 runs (99 to 102 atoms): 34 to 81 s each on 16 vCPUs (AMD EPYC, Intel Xeon).", "RPBE single point on a slab in our DFT code, with a search for lower electronic states, 2 runs (99 to 102 atoms): 48 to 51 s each on 16 vCPUs (AMD EPYC, Intel Xeon).", "rev-vdW-DF2 force constants of an adsorbate by finite differences in our DFT code (102 atoms): 311 s on 16 vCPUs (Intel Xeon)."]}